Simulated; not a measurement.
{"title": "The residual resistivity of Ir (fcc) with B between the sites, 12.0 for each 100 of all its sites", "composition, at.%": {"Ir": 89.3, "B": 10.7}, "the perfect crystal": "Ir (fcc), Fm-3m (225)", "series": ["The residual resistivity of Ir (fcc) with B between the sites", "The residual resistivity of Ir (fcc) with defects, about 12 for each 100 of all the crystal's sites", "The residual resistivity of conductors with B between the sites, about 12 for each 100 of all the crystal's sites"], "method": "The Kubo–Greenwood formula, summed by our own script on the levels and velocities of plane-wave PAW DFT in VASP 6.6.1, in r²SCAN, PBEsol and LDA, all on structures that PBEsol relaxed at 520 eV on 2×2×2 k-points. Each method has one self-consistent run on each cell, on 8 other inequivalent k-points, at 400 eV, with a Gaussian smearing of 0.1 eV and the PBE PAW datasets B and Ir. The runs have no spin, and no moments were tried. A periodic cell conducts perfectly by itself, so each one's conductivity, as a mean over directions, was summed with an added scattering rate η of 0.1 to 0.5 eV (a Lorentzian's half width), and fitted to 1/(ρ + aη) + cη. The result is the cells' mean ρ, and the extrapolation is our own. The atoms are at rest, so it leaves out phonons, as well as grain boundaries, surfaces, spin–orbit coupling and localisation beyond the cell.", "structures found by": "Three supercells of different shapes each had 208 Ir sites. In each, 25 B atoms were put at random, but at least 2.45 Å apart, on images of one place. That place is the lowest that the learned potential PET-MAD found for a lone one, by relaxing it from 3 holes and points between neighbours. Each cell was shaken and relaxed on PET-MAD, and PBEsol then relaxed its atoms and its cell. The disorder is frozen in, and wasn't annealed. We didn't calculate whether the crystal would hold so much, or would hold it in this form, so a real film may instead have other defects, clusters or a second phase.", "our tests": "We compared about 680 of our results with about 3 defects for each 100 sites, in PBEsol, with the dilute limit by another method and program, which they needn't match exactly. In hosts with ample carriers, about 530 defects with no spin gave a median of 0.99 times that limit, with four fifths between 0.78 and 1.22 times, and all between 0.3 and 2.5. Another 70 weak scatterers, whose limit is under 5 µΩ·cm, gave 0.8 to 2.3 times, and 34 that were run with spin 0.2 to 1.9. In semimetals and other hosts with few carriers, 46 gave 0.1 to 3.3 times. That leaves out the cases that we call unresolved and ten whose guests lay in another place, and no larger amount was compared. The functionals share these errors, so their spread is no bound on them.", "lab check": "This method narrowly passed its lab check on crystals. r²SCAN (or PBEsol, for three with moments) was off by a factor of 1.32 on average, where our limit for passing is 1.35, against the measured residual resistivities of 21 crystals with 2 to 26% of vacancies or solutes. It gave 0.6 to 1.3 times the measured value, but 3.5 times for one nitride whose perfect crystal is unstable. It put in the right order all ten pairs that differ only in amount, and whose measured values differ by over 20%. None had interstitials or exchanged atoms, and none was of NiAl, TiN, Ru, Mo, Rh or Ir.", "doubts": ["Spin–orbit coupling, which these values lack, raised the resistivity of a lone defect of their sort by 18% in our other runs."], "results": {"r²SCAN": {"the residual resistivity, in µΩ·cm": 21.7, "the same from each cell alone, µΩ·cm": [22.5, 21.6, 21.0], "the same from η of 0.2 to 0.6 eV, µΩ·cm": 22.3, "the same for the perfect crystal, which should give zero, µΩ·cm": 0.1, "states at the Fermi level, per eV and atom": 0.94, "the perfect crystal's states there": 0.81}, "PBEsol": {"the residual resistivity, in µΩ·cm": 21.8, "the same from each cell alone, µΩ·cm": [22.7, 21.7, 21.2], "the same from η of 0.2 to 0.6 eV, µΩ·cm": 22.4, "the same for the perfect crystal, which should give zero, µΩ·cm": 0.1, "states at the Fermi level, per eV and atom": 0.99, "the perfect crystal's states there": 0.84}, "LDA": {"the residual resistivity, in µΩ·cm": 21.7, "the same from each cell alone, µΩ·cm": [22.5, 21.5, 21.1], "the same from η of 0.2 to 0.6 eV, µΩ·cm": 22.3, "the same for the perfect crystal, which should give zero, µΩ·cm": 0.1, "states at the Fermi level, per eV and atom": 0.99, "the perfect crystal's states there": 0.84}}, "the methods' range, as % of their mean": 0, "the resistivity over the number of defects for each 100 of all the sites, µΩ·cm": {"r²SCAN": 1.8, "PBEsol": 1.8, "LDA": 1.8}, "the relaxed cells, in PBEsol": {"density, g/cm³": 21.3, "the perfect crystal's density, g/cm³": 22.6, "swelling over the perfect crystal with as many sites, % by volume (unsure by 0.5 points or more)": 7.3, "a guest's mean number of host atoms within 1.25 times its distance from the second nearest": {"Ir": 6.0}, "the largest principal strain of any cell against the perfect crystal, at equal volumes, % (unsure by up to 2 points)": 0.4, "rms move of the atoms from their sites, Å": 0.14, "shortest and typical distance from an atom of the first element to the nearest of the second, Å": {"B–B": [2.29, 2.82], "B–Ir": [1.95, 2.04], "Ir–Ir": [2.49, 2.65]}}, "the first cell": {"vectors, Å": [[3.928, -9.756, 9.788], [3.899, -7.871, -11.799], [13.771, 5.904, 0.041]], "atoms, Å": [["B", 13.87, -9.78, 2.06], ["B", 19.57, -7.76, 2.1], ["B", 13.84, 2.09, -2.14], ["B", 15.78, -3.82, 5.88], ["B", 13.66, -9.76, -2.14], ["B", 9.86, -7.83, -3.88], ["B", 9.82, -3.92, 0.08], ["B", 4.0, -3.78, -5.67], ["B", 7.67, -13.66, -0.13], ["B", 15.63, -9.78, -0.1], ["B", 15.65, -5.91, 3.65], ["B", 17.76, -3.77, 3.86], ["B", 11.78, 1.92, 0.06], ["B", 15.82, -5.83, 7.9], ["B", 13.92, -2.15, -2.08], ["B", 11.76, -3.99, -5.88], ["B", 9.7, -1.95, -1.94], ["B", 9.78, -9.83, -5.96], ["B", 5.91, -7.91, -7.87], ["B", 17.92, -6.13, 5.96], ["B", 3.97, -8.0, -5.89], ["B", 17.65, -3.89, -3.9], ["B", 13.57, -5.85, 5.86], ["B", 12.48, -0.05, -5.65], ["B", 11.89, -13.67, -0.05], ["Ir", 17.72, -3.95, -9.81], ["Ir", 17.69, -5.97, -7.92], ["Ir", 17.66, -7.84, -5.95], ["Ir", 15.7, -11.76, -3.98], ["Ir", 17.69, -9.75, -3.98], ["Ir", 19.65, -7.82, -3.93], ["Ir", 15.69, -13.69, -2.03], ["Ir", 17.67, -11.74, -2.03], ["Ir", 19.64, -9.74, -1.98], ["Ir", 11.77, -5.93, -9.81], ["Ir", 13.76, -3.96, -9.83], ["Ir", 15.72, -1.98, -9.88], ["Ir", 5.91, -1.96, 3.79], ["Ir", 11.79, -7.84, -7.9], ["Ir", 13.75, -5.93, -7.89], ["Ir", 15.7, -4.01, -7.91], ["Ir", 9.79, -11.9, -5.93], ["Ir", 11.88, -9.81, -5.97], ["Ir", 13.78, -7.85, -5.96], ["Ir", 15.69, -5.95, -5.95], ["Ir", 17.68, -4.15, -6.01], ["Ir", 9.8, -13.68, -3.95], ["Ir", 11.76, -11.74, -3.97], ["Ir", 13.77, -9.82, -4.17], ["Ir", 15.72, -7.81, -4.01], ["Ir", 17.68, -5.99, -3.97], ["Ir", 9.84, -15.63, -2.02], ["Ir", 11.75, -13.68, -2.12], ["Ir", 13.73, -11.85, -2.02], ["Ir", 15.79, -9.79, -2.16], ["Ir", 17.65, -7.81, -2.06], ["Ir", 15.76, -11.85, -0.05], ["Ir", 17.74, -9.83, -0.11], ["Ir", 19.41, -7.77, -0.09], ["Ir", 5.91, -7.85, -9.94], ["Ir", 7.87, -5.99, -9.83], ["Ir", 10.0, -3.98, -9.85], ["Ir", 5.88, -10.0, -7.89], ["Ir", 7.97, -7.83, -7.87], ["Ir", 9.81, -5.88, -7.88], ["Ir", 11.82, -3.96, -7.96], ["Ir", 13.86, -2.04, -7.88], ["Ir", 15.77, -0.09, -8.06], ["Ir", 5.89, -11.85, -5.95], ["Ir", 7.71, -9.86, -5.91], ["Ir", 9.82, -7.74, -5.99], ["Ir", 11.83, -6.03, -5.94], ["Ir", 13.85, -3.99, -5.94], ["Ir", 15.7, -2.16, -5.94], ["Ir", 7.79, -11.78, -3.96], ["Ir", 9.75, -9.91, -3.87], ["Ir", 11.94, -7.86, -3.97], ["Ir", 13.77, -5.92, -3.99], ["Ir", 15.56, -3.92, -3.92], ["Ir", 7.83, -13.7, -2.16], ["Ir", 9.76, -11.74, -2.0], ["Ir", 11.58, -9.79, -1.98], ["Ir", 13.74, -7.69, -2.0], ["Ir", 15.75, -5.86, -2.02], ["Ir", 17.69, -3.85, -1.82], ["Ir", 7.89, -15.74, -0.09], ["Ir", 9.79, -13.67, -0.02], ["Ir", 11.66, -11.62, 0.0], ["Ir", 13.52, -9.74, -0.03], ["Ir", 15.68, -7.71, -0.1], ["Ir", 17.65, -5.81, -0.07], ["Ir", 13.71, -11.86, 1.9], ["Ir", 15.99, -9.86, 1.99], ["Ir", 17.51, -7.74, 1.94], ["Ir", 3.82, -7.93, -8.01], ["Ir", 5.9, -5.81, -7.81], ["Ir", 7.8, -3.92, -7.74], ["Ir", 6.0, -7.82, -5.76], ["Ir", 7.83, -5.88, -5.86], ["Ir", 9.63, -3.95, -5.89], ["Ir", 11.58, -1.92, -5.89], ["Ir", 14.4, -0.03, -5.96], ["Ir", 5.97, -9.82, -3.91], ["Ir", 7.76, -7.82, -3.84], ["Ir", 9.78, -5.78, -3.94], ["Ir", 11.78, -3.97, -3.83], ["Ir", 13.73, -1.9, -4.15], ["Ir", 15.81, 0.11, -3.74], ["Ir", 5.84, -11.75, -2.0], ["Ir", 7.79, -9.81, -1.94], ["Ir", 9.74, -7.83, -1.81], ["Ir", 11.74, -5.93, -1.98], ["Ir", 13.73, -4.17, -1.99], ["Ir", 15.92, -1.86, -1.88], ["Ir", 7.81, -11.59, 0.0], ["Ir", 9.75, -9.75, 0.03], ["Ir", 11.68, -7.77, 0.0], ["Ir", 13.65, -5.88, -0.02], ["Ir", 15.67, -3.84, -0.05], ["Ir", 7.93, -13.65, 1.98], ["Ir", 9.79, -11.63, 2.0], ["Ir", 11.66, -9.75, 2.0], ["Ir", 13.62, -7.7, 1.89], ["Ir", 15.63, -5.81, 1.66], ["Ir", 17.66, -3.84, 1.78], ["Ir", 13.53, -9.82, 4.08], ["Ir", 15.43, -7.99, 3.81], ["Ir", 17.72, -5.85, 3.87], ["Ir", 3.85, -5.88, -5.88], ["Ir", 6.0, -3.93, -5.81], ["Ir", 7.74, -1.97, -5.85], ["Ir", 3.95, -7.68, -3.8], ["Ir", 5.91, -5.85, -3.83], ["Ir", 7.77, -3.94, -3.87], ["Ir", 9.66, -2.03, -4.0], ["Ir", 11.53, -0.13, -3.84], ["Ir", 13.53, 1.62, -4.15], ["Ir", 5.9, -7.79, -1.9], ["Ir", 7.79, -5.86, -1.92], ["Ir", 9.79, -4.03, -2.03], ["Ir", 11.82, -1.97, -1.95], ["Ir", 13.77, -0.02, -1.94], ["Ir", 5.89, -9.75, -0.02], ["Ir", 7.79, -7.81, 0.03], ["Ir", 9.75, -5.99, 0.03], ["Ir", 11.9, -3.91, 0.01], ["Ir", 13.79, -1.91, 0.08], ["Ir", 15.79, 0.06, 0.09], ["Ir", 5.88, -11.56, 1.94], ["Ir", 7.84, -9.7, 1.96], ["Ir", 9.77, -7.79, 1.98], ["Ir", 11.69, -5.84, 1.95], ["Ir", 13.7, -3.84, 1.91], ["Ir", 15.73, -1.88, 1.93], ["Ir", 7.89, -11.49, 3.95], ["Ir", 9.81, -9.71, 3.94], ["Ir", 11.68, -7.78, 3.92], ["Ir", 13.56, -5.81, 3.78], ["Ir", 15.63, -3.78, 3.78], ["Ir", 13.56, -7.93, 5.9], ["Ir", 15.71, -6.02, 5.79], ["Ir", 4.13, -9.68, 5.96], ["Ir", 1.95, -3.76, -5.63], ["Ir", 4.0, -3.87, -3.64], ["Ir", 5.87, -1.92, -3.88], ["Ir", 7.7, 0.02, -3.88], ["Ir", 3.97, -5.8, -1.85], ["Ir", 5.91, -3.91, -1.88], ["Ir", 7.65, -1.93, -1.92], ["Ir", 9.62, 0.1, -1.89], ["Ir", 11.67, 1.8, -2.04], ["Ir", 14.01, 4.12, -1.77], ["Ir", 3.96, -7.76, 0.03], ["Ir", 5.9, -5.85, 0.05], ["Ir", 7.73, -3.89, 0.05], ["Ir", 9.79, -1.84, 0.15], ["Ir", 11.8, -0.12, 0.07], ["Ir", 13.92, 2.0, 0.09], ["Ir", 5.9, -7.78, 1.95], ["Ir", 7.83, -5.86, 2.0], ["Ir", 9.8, -3.89, 2.14], ["Ir", 11.8, -1.92, 2.01], ["Ir", 13.8, 0.02, 1.98], ["Ir", 6.06, -9.65, 3.94], ["Ir", 7.87, -7.75, 3.94], ["Ir", 9.78, -5.85, 3.91], ["Ir", 11.76, -3.83, 3.92], ["Ir", 13.73, -1.89, 3.9], ["Ir", 15.73, 0.03, 3.92], ["Ir", 6.15, -11.6, 6.01], ["Ir", 7.91, -9.64, 5.92], ["Ir", 9.79, -7.78, 5.91], ["Ir", 11.55, -5.83, 5.87], ["Ir", 13.67, -3.76, 5.88], ["Ir", 15.76, -1.74, 5.9], ["Ir", 11.68, -7.78, 7.87], ["Ir", 13.68, -5.84, 7.94], ["Ir", 15.79, -3.72, 7.97], ["Ir", 2.13, -3.86, -1.85], ["Ir", 4.0, -1.89, -1.85], ["Ir", 5.86, 0.05, -1.91], ["Ir", 3.98, -3.88, 0.09], ["Ir", 5.89, -1.91, 0.08], ["Ir", 7.79, 0.03, 0.08], ["Ir", 9.66, 1.95, 0.05], ["Ir", 11.85, 4.0, 0.15], ["Ir", 3.95, -5.85, 1.96], ["Ir", 5.9, -3.91, 1.99], ["Ir", 7.86, -1.92, 2.01], ["Ir", 9.82, 0.02, 2.03], ["Ir", 11.81, 1.94, 2.11], ["Ir", 3.96, -7.63, 3.91], ["Ir", 5.92, -5.84, 3.92], ["Ir", 7.84, -3.91, 3.92], ["Ir", 9.84, -1.92, 3.92], ["Ir", 11.81, 0.01, 3.93], ["Ir", 5.97, -7.72, 5.92], ["Ir", 7.87, -5.82, 5.89], ["Ir", 9.8, -3.89, 5.85], ["Ir", 11.82, -1.9, 5.85], ["Ir", 6.04, -9.64, 7.91], ["Ir", 7.9, -7.75, 7.85], ["Ir", 9.8, -5.81, 7.85], ["Ir", 2.08, -1.91, 0.08], ["Ir", 3.98, 0.03, 0.04], ["Ir", 5.9, 1.97, 0.01], ["Ir", 2.01, -3.92, 1.96], ["Ir", 3.95, -1.95, 1.99], ["Ir", 5.91, 0.03, 1.98], ["Ir", 3.94, -3.93, 3.9], ["Ir", 3.96, -5.84, 5.9], ["Ir", 4.01, -7.77, 7.85], ["Ir", 7.9, -17.53, -1.96]]}, "run_times": ["relaxations with the learned potential PET-MAD, and not DFT, 5 runs (59 to 233 atoms): 31 to 137 s each on 4 vCPUs (AMD EPYC).", "PBEsol relaxation, in VASP, 4 runs (208 to 233 atoms): 2,159 to 14,836 s each on 32 vCPUs (AMD EPYC, Intel Xeon).", "r²SCAN single point with optical matrix elements, in VASP, 6 runs (208 to 233 atoms): 3,847 to 10,674 s each on 32 vCPUs (AMD EPYC, Intel Xeon).", "PBEsol single point with optical matrix elements, in VASP, 6 runs (208 to 233 atoms): 3,660 to 9,671 s each on 32 vCPUs (AMD EPYC, Intel Xeon).", "LDA single point with optical matrix elements, in VASP, 6 runs (208 to 233 atoms): 3,058 to 7,999 s each on 32 vCPUs (AMD EPYC, Intel Xeon)."]}